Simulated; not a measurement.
{"formula": "Ca(O2)2", "space_group": "P2/m", "property": "orbital make-up of the electronic states", "method": {"name": "r²SCAN+rVV10, with Löwdin's projections of the states", "program": "our DFT code", "known_error": "In our tests on 61 crystals, our DFT code and VASP agreed within 0.05 eV on a centre and 1 point on a share nine times in ten, but another choice of orbitals often changes a share by 10 to 60% of itself, and typically moves a centre by 0.1 eV, or by 0.3 for an early metal's d and 0.7 for a metal's p."}, "notes": ["Our DFT code projects the states on free atoms' orbitals, made orthogonal by Löwdin's method, and our own script averages over energy, so counts and shares are approximate.", "A shell's centre is the mean energy of the middle 80% of its filled states, over all its element's atoms, and its marks are the means around their 10% and 90% points. Its count includes its share of the bonds, so a formally empty shell has one too.", "What a shell has below the lowest energy that is counted, as in the 2s bands of N, O and F, is left out, so its count can be short.", "Energies are from the valence-band top, and states are counted down to −12 eV. A shell may have gaps between its marks, so its centre is a mean and needn't be a level. Weight in a distant band can pull a mark far out, and the centre too.", "The shares of the highest filled and the lowest empty state are means over any states that are degenerate with them. Those within 0.3 eV can differ, since a flatter band nearby can outweigh that state.", "The rest of the states lies in shells that aren't named, such as most elements' outer s, or in no orbital, as between the atoms. Most metals' empty p shells aren't projected on, so their neighbours' counts and shares take in part of that weight.", "The empty d shell of Ca is projected on for the shares, and not for the counts.", "The d shell of Ca is wide enough to take in part of the neighbours' states, so its weight in the filled states can be too high.", "The remaining notes are on the crystal's structure and ground state.", "Where the moments lie on non-metals, the gap in r²SCAN+rVV10 can be far narrower than a hybrid functional's.", "r²SCAN+rVV10 can choose the wrong magnetic order, or give one to a crystal that really has none."], "caution": "The crystal's structure or ground state is in some doubt; see the notes after the results.", "values": {"filled_shells": {"O 2p": {"electrons_per_atom": 4.2, "centre_eV": -4.55, "lower_mark_eV": -9.1, "upper_mark_eV": -0.7}}, "shares_within_0.3_eV_of_the_valence_band_top_percent": {"O 2p": 97, "Ca 3d": 2, "the rest": 1}, "shares_within_0.3_eV_of_the_conduction_band_bottom_percent": {"O 2p": 98, "Ca 3d": 1, "the rest": 1}, "shares_of_the_highest_filled_state_percent": {"O 2p": 99, "the rest": 1}, "shares_of_the_lowest_empty_state_percent": {"O 2p": 96, "Ca 3d": 2, "the rest": 2}}, "structure": {"cell": {"a": 3.239, "b": 3.191, "c": 6.484, "beta": 97.14}, "sites": [["Ca", "1a", 0, 0, 0], ["O", "2m", 0.1049, 0, 0.4293], ["O", "2n", 0.4713, 0.5, 0.8828]], "relaxed_in": "r²SCAN+rVV10", "starting_structure": "a calculated one from the Alexandria database"}, "ground_state": {"method": "r²SCAN+rVV10", "program": "our DFT code", "energy_above_hull_meV_per_atom": 87, "magnetic_order": "antiferromagnetic"}, "notes_on_the_results": {"notes": ["The remaining notes are on the crystal's structure and ground state.", "The crystal's strongest bonds, judged by their lengths, formed layers before its relaxation, and now form a three-dimensional network."]}, "run_times": {"this_property": ["Our DFT code, r²SCAN+rVV10 single point with density of states, 2 runs (10 atoms, 245 k-points, 1,521-point k-mesh for the density of states, spin-polarised): 14 to 23 s each on 16 vCPUs (AMD EPYC).", "Of these, the runs added for the analysis of the shells (methods run: r²SCAN+rVV10) used 3.7 vCPU-minutes.", "Of these, the runs added for the analysis of the band edges (methods run: r²SCAN+rVV10) used 6.1 vCPU-minutes.", "A calculation may also rest on runs that weren't added for it."]}}